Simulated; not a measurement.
{"formula": "CaFePoO6", "space_group": "P-31c", "property": "refractive index and optical absorption", "method": {"name": "r²SCAN+U by independent particles, moved to HSE06's gap, without excitons, local fields, phonons or spin–orbit coupling", "program": "dft", "known_error": "We have no test on magnets, and in our tests on 54 other crystals with direct gaps over 1.2 eV, it missed the refractive index measured below the gap by 3% on average."}, "notes": ["The onsets share the error of HSE06's gap. In our tests on 44 magnetic insulators of 3d metals, HSE06 missed the measured gap, mostly an edge of absorption, by 0.7 eV on average, and was usually too wide.", "The remaining notes are on the crystal's structure and ground state.", "Nearly all the compounds of Po from which the hull is built are copies of like elements' compounds, so a missing competing phase is likelier than usual.", "In our tests on oxides, the gap in r²SCAN with a U missed measured ones by 0.5 eV on average, and was about as often too wide as too narrow.", "r²SCAN+U can choose the wrong magnetic order, or give one to a crystal that really has none."], "caution": "Some of these results are doubtful; see the notes after them.", "values": {"refractive_index_at_long_wavelengths": 2.25, "electronic_permittivity": 5.09, "refractive_index_at_589_nm": 2.6, "refractive_index_at_589_nm_by_polarisation": {"across c": 2.8, "along c": 2.2}, "birefringence_at_long_wavelengths": 0.405, "birefringence_at_589_nm": 0.709, "abbe_number": null, "onset_of_direct_absorption_at_1_per_μm_eV": 2.0, "onset_above_band_gap_eV": 0.13, "onset_of_direct_absorption_at_10_per_μm_eV": 2.28, "direct_absorption_at_589_nm_per_μm": 4.5, "efficiency_of_an_ideal_solar_cell_0.5_μm_thick_by_direct_absorption_percent": 16.5}, "structure": {"cell": {"a": 5.245, "c": 10.106}, "sites": [["Ca", "2b", 0, 0, 0], ["Fe", "2c", "1/3", "2/3", 0.25], ["Po", "2d", "2/3", "1/3", 0.25], ["O", "12i", 0.0142, 0.3758, 0.1407]], "relaxed_in": "r²SCAN+U (U = 2.5 eV on Fe)", "starting_structure": "a guess, made by putting other elements into another crystal's structure, with its cell estimated from like compounds, by learned potentials and a fit to DFT's volumes"}, "ground_state": {"method": "r²SCAN+U", "program": "dft", "energy_above_hull_meV_per_atom": 100, "magnetic_order": "ferromagnetic"}, "notes_on_the_results": {"notes": ["Every transition is moved up by 1.21 eV, which makes the least direct gap 2.00 eV, as in HSE06. The band gap in HSE06 is 1.87 eV, and without phonons nothing is absorbed between the two.", "The transition across r²SCAN+U's least direct gap, at M, is weak: its Kane energy 2|p|²/m is 0.12 eV, as a mean over polarisations (0.18 across c and 0.00 along c). The first transition at that point whose mean Kane energy is 1 eV or more lies 2.50 eV higher.", "Some polarisation reaches 1 per μm at 2.00 eV, and at 2.27 eV all of them do, a spread of 0.27 eV. By axis, it is first reached at 2.00 eV across c and 2.25 eV along c.", "Up to 9 eV, the mean ε₂, smoothed by 0.1 eV, has peaks of 1.4 at 2.2 eV, 4.1 at 3.6 eV, 6.6 at 4.4 eV and 4.8 at 7.8 eV.", "Light of 589 nm lies above the direct gap, so the index there is the real part of a complex one, which we haven't tested and which can change fast with the wavelength. The mean index doesn't rise from 656 nm to 486, where it is 2.47 and 2.35, so it has no Abbe number.", "The mean indices, the absorption, its onsets and the efficiency are from n and k averaged over the three principal polarisations, whose permittivities are the eigenvalues of the complex tensor. The electronic permittivity is the mean of those eigenvalues in the static limit, and so needn't be the mean index squared. At 589 nm the three polarisations have indices of 2.20, 2.76 and 2.86, and coefficients 4πk/λ of 1.4, 11 and 1.1 per μm. The principal polarisations aren't all linear here, so their indices differ from those of linear ones, which give the birefringence. The calculated state has less symmetry than the space group, so the principal polarisations aren't those that the space group singles out, and this spectrum is that of one domain. A figure across c is from ε averaged over that plane. The onsets that are given for single polarisations are for linear ones, which needn't be these. Where the polarisations differ much, a real film or powder can be far from their mean, depending on its grains' size and orientation.", "Sunlight (AM1.5G) offers 17.6 mA/cm² above the band gap of 1.87 eV, of which a film 500 nm thick on a mirror, with no reflection at its front, absorbs 11.4 by direct transitions. With only the radiative loss of a perfect absorber with that gap, a film's efficiency would be 16.5%. That is as uncertain as the absorption near the edge.", "The shift exceeds the gap that it corrects, so the strength of the absorption near the edge is uncertain. Where that absorption is strong, the index is uncertain too, even at long wavelengths. In a magnet one shift for all transitions is crude, and those within an ion's own shell, which colour many such crystals, are missing. Its magnetic order, with its orbitals, has less symmetry than the given structure, and so adds to any difference between polarisations. Domains, or warmth, would average that part out. If p, d or f levels of Po form a band edge, spin–orbit coupling mixes them, which can brighten a weak or forbidden transition, though not one that parity forbids, and can shrink the spread between polarisations.", "The order of its orbitals, or a slight distortion, splits polarisations that the given structure makes alike, so the spread of the onsets is unsure, and the birefringence may owe something to that order.", "The remaining notes are on the crystal's structure and ground state.", "In its magnetic order, a distortion strains the crystal by up to 3.0% and shifts atoms by up to 0.09 Å, which is averaged out in the structure that is given."]}, "run_times": {"this_property": ["HSE06 single point with band energies (18 atoms, 30 k-points, bands at 4 k-points, spin-polarised): 1.9 min on 16 vCPUs (Intel Xeon).", "r²SCAN+U single point with independent-particle optics, 2 runs (18 atoms, 180 k-points, spin-polarised): 1.7 min (1 k-point for the optics, 44 empty bands) and 26 min (73 empty bands, k·p interpolation between the k-points) on 16 vCPUs.", "Together these used 7.9 vCPU-hours."]}}